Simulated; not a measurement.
{"material": "amorphous In₅₅Sn₄₅ oxide", "nominal_atomic_percent": {"In": 20.18, "O": 63.3, "Sn": 16.51}, "how_its_cells_were_made": "The learned potential PET-MAD-S 1.6 cooled 6 melts of about 99 atoms (starting temperature 3400 to 3900 K) at 74 to 260 K/ps, with its pressure corrected to DFT's, to 45% of their starting temperature, and then to 300 K in a few ps. VASP, in r²SCAN+rVV10 without spin, then relaxed each glass's atoms and volume at 0 K. Springs kept the hot anions from pairing. So fast a quench leaves more disorder than a real glass has, and the composition may really crystallise or unmix.", "cell": "Number 5 of 6. One cell's values scatter about the glass's.", "atoms_in_the_cell": {"In": 20, "O": 64, "Sn": 17}, "structure": {"method": "A learned potential's quench, last relaxed in r²SCAN+rVV10 by our DFT code.", "cubic_cell_side_angstrom": 10.944, "positions_angstrom": {"In": [[2.71, 4.01, 4.31], [1.33, 1.2, 4.58], [7.1, 4.55, 8.17], [10.62, 9.35, 3.63], [6.37, 3.35, 4.66], [10.22, 10.38, 10.3], [5.17, 7.07, 10.45], [7.06, 2.04, 1.39], [7.66, 9.51, 1.43], [9.33, 1.62, 3.88], [10.93, 7.41, 0.57], [10.61, 5.32, 3.2], [2.22, 9.4, 8.61], [2.29, 10.15, 0.79], [3.87, 1.33, 6.42], [1.57, 1.83, 9.36], [8.36, 7.52, 8.95], [10.94, 4.9, 9.19], [3.35, 4.55, 8.2], [3.85, 9.2, 5.26]], "O": [[5.25, 2.58, 0.32], [10.22, 3.43, 2.38], [0.79, 0.66, 0.27], [9.25, 3.88, 8.38], [5.65, 9.88, 4.2], [1.17, 5.24, 4.64], [6.46, 7.76, 1.31], [10.58, 2.51, 5.33], [8.35, 0.64, 5.47], [6.88, 2.5, 8.86], [3.62, 9.37, 2.31], [3.7, 10.25, 7.15], [3.64, 4.63, 2.26], [8.65, 0.8, 0.14], [5.05, 2.13, 3.14], [5.97, 0.13, 8.9], [3.58, 7.11, 0.98], [6.58, 8.39, 9.42], [0.92, 8.42, 7.19], [6.91, 5.8, 9.97], [9.36, 8.88, 0.53], [5.14, 8.0, 6.42], [3.86, 2.44, 8.3], [2.17, 8.1, 4.65], [0.22, 10.49, 5.32], [8.96, 8.83, 6.02], [2.36, 2.51, 5.79], [3.28, 0.18, 4.52], [9.53, 9.21, 8.7], [2.9, 6.05, 6.65], [8.02, 6.36, 7.25], [10.79, 5.61, 7.07], [8.12, 3.47, 0.23], [8.68, 10.17, 3.23], [9.43, 6.33, 1.83], [7.78, 3.32, 6.36], [2.19, 3.22, 0.37], [1.48, 3.67, 8.39], [6.26, 0.08, 1.58], [7.55, 7.92, 4.0], [9.18, 5.04, 4.76], [0.98, 8.79, 2.12], [1.99, 2.56, 2.95], [9.07, 0.96, 8.14], [1.1, 9.02, 10.39], [4.54, 4.25, 5.11], [3.11, 0.34, 9.83], [1.35, 6.17, 2.06], [7.67, 2.55, 3.26], [6.74, 10.13, 6.79], [4.0, 5.24, 10.07], [1.21, 6.07, 10.34], [9.52, 6.24, 10.15], [4.4, 7.0, 3.87], [3.43, 0.8, 1.48], [6.72, 5.08, 2.04], [5.26, 5.19, 7.59], [0.04, 0.76, 2.91], [6.62, 5.73, 4.87], [10.72, 2.84, 10.35], [0.73, 0.06, 8.34], [10.48, 7.35, 4.54], [3.97, 8.42, 9.2], [5.79, 1.72, 5.97]], "Sn": [[0.51, 2.28, 1.42], [4.85, 1.46, 9.7], [8.85, 2.28, 9.7], [2.69, 7.63, 2.73], [8.57, 6.85, 5.39], [6.21, 6.7, 3.03], [7.3, 1.19, 7.18], [10.39, 9.95, 7.08], [8.1, 5.43, 0.62], [4.68, 0.1, 2.91], [9.76, 3.95, 6.35], [7.52, 9.83, 4.93], [4.84, 6.1, 5.87], [1.11, 6.81, 5.94], [3.74, 2.74, 1.71], [2.64, 5.35, 0.58], [5.41, 9.29, 8.07]]}}, "density": {"method": "The volume that VASP's r²SCAN+rVV10 gave after the learned potential's quench.", "known_error": "It was 4% from the measured density (root mean square) in 45 oxide glasses and dense films.", "g_per_cm3": 6.76}, "thermal_conductivity": {"method": "Calculated by the harmonic theory of Allen and Feldman, in r²SCAN+rVV10 without spin, by our plane-wave PAW DFT code. That relaxed the cell's atoms again at its volume, to 0.003 eV/Å, and found its force constants by perturbation theory, at 500 eV and Γ. They were interpolated to 4×4×4 wavevectors, with the long-ranged forces of the Born charges. A mode's diffusivity sums its couplings to the others by the heat flux, and we gave that sum's delta function a Gaussian's standard deviation of 1 meV, which is four spacings of the lower half of the modes. The modes have Bose–Einstein statistics, and the structure is frozen at every temperature. Anharmonicity, the long free paths of sound waves, any electrons' heat and a film's interfaces are left out.", "known_error": "It usually reads low, and it failed its check on films. For about 55 bulk oxide glasses at room temperature, it gave a median 0.8 of the measured value, and 0.65 to 1.1 for eight in ten. About a quarter of those were measured as diffusivities, which we multiplied by our own heat capacities. For 19 oxide and nitride films the median was 0.8 too, but that range was 0.5 to 1.6, and it predicted the changes between one laboratory's films no better than assuming none. In–Zn and In–Ga–Zn oxides read 0.45 to 0.75, and no oxide of Hf or Zr could be checked. Other temperatures are nearly unchecked, and the cold values can be much lower still, as Si₃N₄'s was at 100 K.", "cautions": ["Some of these results are doubtful; see the notes after them."], "at_300_k_w_per_m_k": 0.808, "along_x_y_and_z_at_300_k_w_per_m_k": [0.814, 0.803, 0.806], "by_temperature_w_per_m_k": {"100 K": 0.46, "150 K": 0.599, "200 K": 0.695, "250 K": 0.761, "300 K": 0.808, "400 K": 0.864, "500 K": 0.895, "600 K": 0.913}, "notes_on_the_results": {"cautions": ["In this cell, some interpolated modes away from Γ are imaginary, and are left out."]}}, "dielectric_response": {"method": "Perturbation theory in r²SCAN+rVV10 by our DFT code, on a shifted 2×2×2 mesh, with the ions' part from the harmonic modes at Γ. One soft mode can dominate that part in a cell.", "known_error": "These weren't themselves checked against measurements. In 356 oxide cells both constants were a median 2% above those of a method in VASP, whose static constant erred by about 25% against measured oxides. That one was 1.6 to 1.8 times too high for five of nine films with much La or Zr, and only 0.4 to 0.6 of the four highest measured constants, those of Nb₂O₅, SrTa₂O₆, LaLuO₃ and a bismuth borate.", "electronic_dielectric_constant": 4.36, "static_dielectric_constant": 18.5, "mean_born_charges_e": {"In": 3.35, "O": -2.12, "Sn": 4.03}}, "notes_on_the_results": {"remarks": ["3 of the 6 melts showed Bragg peaks at first, and ended amorphous only when cooled again, faster."]}, "run_times": ["r²SCAN+rVV10 relaxation, perturbation theory with a field and Allen–Feldman sums in our DFT code (101 atoms): 752 s on 16 vCPUs (AMD EPYC)."]}